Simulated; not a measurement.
{"formula": "MnSc3Se6", "space_group": "R-3", "property": "electric field gradients and quadrupole couplings", "method": {"name": "r²SCAN", "program": "dft", "known_error": "In our tests on 74 crystals, none a known magnet or with a U, 83 quadrupole couplings lay typically 10% from the measured ones, but small ones can be far off, and in four salts with nearly degenerate d orbitals Fe's Mössbauer splittings were mostly 1.6 to 3 times too large."}, "notes": ["The gradients are for atoms at rest. Vzz is the tensor's principal value of largest size. A coupling is the size of eQVzz/h, for the isotope's tabulated quadrupole moment Q (Stone, IAEA, INDC(NDS)-0833, 2021). A site's number counts its element's sites in the structure's order.", "The gradients are those of the magnetic state, whose order, uneven filling of the orbitals or slight distortion can give a site a gradient or an asymmetry that the structure's symmetry forbids. Where it makes a site's atoms differ, the largest is given. An NQR line leaves out the hyperfine field of that order, which would split it.", "The remaining notes are on the crystal's structure and ground state.", "r²SCAN can choose the wrong magnetic order, or give one to a crystal that really has none."], "caution": "Some of these results are doubtful; see the notes after them.", "structure": {"cell": {"a": 11.079, "c": 13.514}, "sites": [["Mn", "3a", 0, 0, 0], ["Mn", "3b", 0, 0, 0.5], ["Sc", "18f", 0.0579, 0.274, 0.206], ["Se", "18f", 0.0118, 0.2105, 0.3965], ["Se", "18f", 0.0352, 0.1893, 0.8804]], "relaxed_in": "r²SCAN", "starting_structure": "a calculated one from the Alexandria database"}, "values": {"sites": {"Mn1": {"Vzz_1e21_V_per_m2": -0.59, "asymmetry": 0.0, "isotope": "55Mn", "quadrupole_coupling_size_MHz": 4.68, "highest_NQR_line_MHz": 1.4}, "Mn2": {"Vzz_1e21_V_per_m2": 0.45, "asymmetry": 0.0, "isotope": "55Mn", "quadrupole_coupling_size_MHz": 3.56, "highest_NQR_line_MHz": 1.07}, "Sc": {"Vzz_1e21_V_per_m2": 1.98, "asymmetry": 0.71, "Vzz_axis": "at 88° to its shortest bond (to Se)", "isotope": "45Sc", "quadrupole_coupling_size_MHz": 10.5, "highest_NQR_line_MHz": 2.13}, "Se1": {"Vzz_1e21_V_per_m2": 2.48, "asymmetry": 0.97}, "Se2": {"Vzz_1e21_V_per_m2": 15.3, "asymmetry": 0.35}}}, "ground_state": {"method": "r²SCAN", "program": "dft", "energy_above_hull_meV_per_atom": 109, "magnetic_order": "ferromagnetic"}, "notes_on_the_results": {"notes": ["Where the asymmetry is near 1, Vzz's sign and axis say little.", "The remaining notes are on the crystal's structure and ground state.", "Calculated moments can open a gap as narrow as this crystal's in one that is really a metal, as r²SCAN's do in TaSe₂, though a real gap may also be wider."]}, "run_times": {"this_property": ["r²SCAN single point with electric field gradients (20 atoms, 128 k-points, spin-polarised): 63 s on 16 vCPUs (Intel Xeon)."]}}